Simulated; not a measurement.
{"formula": "In7Te", "space_group": "Fm-3m", "property": "electron–phonon coupling and superconductivity", "method": {"name": "An attempt at harmonic phonons and their coupling to the electrons by linear response in PBEsol, with spin–orbit coupling, and then at the isotropic Eliashberg equations, with an assumed μ* of 0.13, the conventional value (arXiv:cond-mat/9604124), which we take at the phonons' root mean square energy", "program": "dft"}, "notes": ["The second relaxation has no spin–orbit coupling.", "It's in PBEsol since we don't run r²SCAN's linear response with spin–orbit coupling."], "caution": "Some of these results are doubtful; see the notes after them.", "values": {"electron_phonon_coupling_lambda": null, "superconducting_temperature_K": null}, "structure": {"cell": {"a": 9.636}, "sites": [["In", "4a", 0, 0, 0], ["In", "24d", 0, 0.25, 0.25], ["Te", "4b", 0.5, 0.5, 0.5]], "relaxed_in": "r²SCAN", "starting_structure": "a calculated one from the Alexandria database"}, "ground_state": {"method": "r²SCAN", "program": "dft", "energy_above_hull_meV_per_atom": 98, "magnetic_order": "none"}, "notes_on_the_results": {"notes": ["No value is given. Its phonons are real at the calculated wavevectors but come out imaginary between them, as they do in a crystal that is nearly unstable, or on a mesh that is too coarse. One such is 1.3i meV, which may be a real instability or the interpolation's fault. There were 3 runs, in which the phonons' mesh, the k-points and the Fermi surface's mesh stood for supercells of the following widths. At 13, 40 and 107 Å, some phonons came out imaginary between the calculated wavevectors, and λ was 1.19. At 16, 33 and 132 Å, some phonons came out imaginary between the calculated wavevectors, and λ was 1.25. At 20, 40 and 121 Å, some phonons came out imaginary between the calculated wavevectors. No larger mesh was tried, by our limits on a calculation's memory and time. The last run that gave numbers is the one at 16, 33 and 132 Å.", "The run's numbers follow all the same. They may be far off.", "The DFT code relaxed the crystal again in PBEsol, where its volume is 4.2% smaller. Linear response gave its harmonic phonons and their coupling to the electrons, with spin–orbit coupling, on a mesh that stands for a supercell 16 Å wide. The electrons' smearing of 0.4 eV, with which the phonons were calculated, can hide a weak charge-density wave. For the sums over the Fermi surface, the phonons and their coupling were interpolated onto a much denser mesh.", "Coupling: λ = 1.25, with 0.37 states per eV per atom at PBEsol's Fermi level. The phonons that couple have a logarithmic mean of 4.0 meV and a root mean square of 5.8 meV, so λ⟨ω²⟩ = 43 meV². That product goes inversely as the mass of the atoms that move, so it weighs light atoms most, and compares the strength of scattering only between crystals of like masses. The highest phonon is 14.0 meV.", "Phonons under 4.0 meV give half of λ. By wavevector, the 36% of the zone that couples most strongly gives half. The three lowest of the 24 branches give 37%. By the atoms that move, In gives 1.01 and Te gives 0.25.", "Transition: the isotropic Eliashberg equations give 4.0 K with an assumed repulsion of μ* = 0.13 at the phonons' root mean square energy, 4.7 K with 0.10 and 3.4 K with 0.16. McMillan's formula gives 3.9 K, and Allen and Dynes's 4.3 K.", "The anisotropic equations, which let the gap vary over the Fermi surface as it can in a clean crystal, and follow the density of states away from the Fermi level, give 4.1 K. At a quarter of that temperature, the middle 90% of the states at the Fermi level have gaps of 0.60 to 0.79 meV, a spread of 26% of their mean.", "The coupling makes the electrons 1 + λ = 2.25 times as heavy, and with that their heat capacity over the temperature is γ = 15.59 mJ/(mol K²) per formula unit. The bands alone give a plasma energy of E = 5.5 eV and a Fermi speed of v = 0.92 × 10⁶ m/s, in the mean over directions. Without defects, the London penetration depth is then ħc√(1 + λ)/E = 54 nm. Mitrović's fit gives a superconducting gap of Δ = 0.713 meV for the isotropic transition, and so a coherence length of ħv/(πΔ(1 + λ)) = 120 nm.", "With an eighth of the points on the mesh for the Fermi surface, λ comes out 3% higher, and the transition within 0.1 K. The density of states on the mesh for the Fermi surface is 5% below the converged one, so λ is probably about as much too low. The figure that is given for the states at the Fermi level is the converged one, and not the mesh's. These numbers are from the run at 16, 33 and 132 Å. The usual correction of the interpolated phonons, from a finer mesh of k-points, couldn't be had, so they are interpolated plainly, which can put λ a fifth or more off."], "on_the_method": {"known_error": "In our tests on 11 heavy superconductors it gave 0.4 to 3.4 times the measured transition temperatures, and typically 0.8 times. Those runs had passed the checks that this one failed."}}, "run_times": {"this_property": ["PBEsol single point (8 atoms, 4×4×4 k-mesh): 7 s on 4 vCPUs (Intel Xeon).", "PBEsol relaxation, 2 runs (8 atoms): 15 s (6×6×6 k-mesh, 5 steps) and 19 s (432 k-points, 4 steps) on 4 vCPUs (Intel Xeon).", "PBEsol+SOC DFPT electron–phonon coupling with its ground state, Boltzmann resistivity and Eliashberg equations, 2 runs (8 atoms): 29 min (6×6×6 k-mesh, 2×2×2 q-mesh, 16×16×16 fine k- and q-mesh) and 72 min (128 k-points, 16-point q-mesh, 8,192-point fine k- and q-mesh) on 60 vCPUs (Intel Xeon).", "PBEsol+SOC DFPT electron–phonon coupling with its ground state, Boltzmann resistivity and Eliashberg equations, completed despite an imaginary phonon (8 atoms, 6×6×6 k-mesh, 3×3×3 q-mesh, 18×18×18 fine k- and q-mesh): 21 min on 60 vCPUs (Intel Xeon).", "Together these used 122 vCPU-hours."]}}